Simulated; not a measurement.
{"formula": "CuB2S4O16", "space_group": "P-1", "property": "dielectric response", "method": {"name": "r²SCAN finite displacements for the vibrations and the Born charges, by forces and Berry phases, and HSE06 perturbation theory for the electronic permittivity, at 0 K, in its magnetic order", "program": "dft", "known_error": "In our tests of this method on magnetic insulators in which HSE06 gave a value, most of them with a U, the electronic permittivity was typically 5% from the measured one (12 crystals, whose mean errors reached 10%), and the static one typically 7% (15, many measured at room temperature, whose mean errors reached 21%)."}, "notes": ["Perturbation theory here doesn't take r²SCAN with spin, so the electronic permittivity is HSE06's, on the same structure.", "The indices and the reflectance, at normal incidence, hold well below the gap and above the vibrations, and the polarisability is by Clausius and Mossotti's relation. A single permittivity is a mean over directions, and the single index and the reflectance follow from the mean electronic permittivity. The principal indices are listed lowest first, and the birefringence is their spread.", "Tensors have x along a and y in the plane of a and b, and a Born tensor is that of the atom at its site's listed position, with a row for each direction of the field. An element's sites are numbered in the structure's order.", "The listed frequencies are harmonic, at Γ and transverse, with each degenerate set given once. Stability away from Γ wasn't calculated.", "The remaining notes are on the crystal's structure and ground state.", "r²SCAN can choose the wrong magnetic order, or give one to a crystal that really has none."], "caution": "The crystal's structure or ground state is in some doubt; see the notes after the results.", "structure": {"cell": {"a": 5.305, "b": 7.218, "c": 7.93, "alpha": 73.13, "beta": 70.89, "gamma": 85.53}, "sites": [["Cu", "1a", 0, 0, 0], ["B", "2i", 0.0976, 0.2751, 0.4642], ["S", "2i", 0.092, 0.42, 0.7502], ["S", "2i", 0.2818, 0.9918, 0.2947], ["O", "2i", 0.091, 0.072, 0.1966], ["O", "2i", 0.0826, 0.7351, 0.1049], ["O", "2i", 0.1062, 0.4221, 0.2917], ["O", "2i", 0.1802, 0.7944, 0.4338], ["O", "2i", 0.2139, 0.3558, 0.5725], ["O", "2i", 0.2817, 0.1201, 0.4176], ["O", "2i", 0.3003, 0.4877, 0.7926], ["O", "2i", 0.4516, 0.0328, 0.8121]], "relaxed_in": "r²SCAN", "starting_structure": "a measured one from the Crystallography Open Database"}, "values": {"static_permittivity": 4.81, "electronic_permittivity": 2.45, "ionic_permittivity": 2.36, "refractive_index": 1.57, "principal_refractive_indices": [1.526, 1.572, 1.596], "birefringence": 0.07, "reflectance_below_the_gap": 0.049, "electronic_polarisability_Å3_per_formula_unit": 21.3, "static_permittivity_tensor": [[4.12, 0.01, 0.04], [0.01, 5.14, -0.38], [0.04, -0.38, 5.16]], "electronic_permittivity_tensor": [[2.36, 0.01, 0.07], [0.01, 2.5, -0.05], [0.07, -0.05, 2.48]], "born_charges_e": [{"site": "Cu", "mean": 2.33, "tensor": [[2.23, 0.14, 0.3], [-0.07, 2.07, -0.21], [0.43, -0.44, 2.68]]}, {"site": "B", "mean": 2.77, "tensor": [[2.15, 0.04, 0.41], [0.13, 3.26, -0.61], [-0.16, 0.47, 2.89]]}, {"site": "S1", "mean": 3.72, "tensor": [[3.01, -0.01, 0.54], [0.04, 4.1, -0.56], [0.01, -0.56, 4.06]]}, {"site": "S2", "mean": 3.78, "tensor": [[3.8, -0.36, -0.33], [0.41, 3.75, 0.38], [0.41, -0.21, 3.79]]}, {"site": "O1", "mean": -1.38, "tensor": [[-1.78, 0.17, -0.63], [-0.13, -0.83, -0.19], [-0.98, 0.11, -1.53]]}, {"site": "O2", "mean": -1.4, "tensor": [[-0.77, -0.14, -0.01], [-0.48, -1.7, 0.93], [0.43, 0.95, -1.73]]}, {"site": "O3", "mean": -1.66, "tensor": [[-1.26, 0.65, -0.59], [0.93, -2.1, 1.05], [-0.56, 0.77, -1.63]]}, {"site": "O4", "mean": -1.55, "tensor": [[-1.31, -0.34, 0.52], [-0.59, -1.64, 0.83], [0.66, 0.67, -1.69]]}, {"site": "O5", "mean": -1.56, "tensor": [[-1.03, -0.33, -0.45], [-0.34, -1.62, -0.71], [-0.36, -0.88, -2.04]]}, {"site": "O6", "mean": -1.65, "tensor": [[-1.03, 0.17, -0.02], [0.14, -2.48, -0.89], [-0.01, -0.96, -1.43]]}, {"site": "O7", "mean": -1.01, "tensor": [[-1.22, -0.25, -0.16], [-0.26, -0.97, 0.05], [-0.16, 0.01, -0.86]]}, {"site": "O8", "mean": -1.22, "tensor": [[-1.68, 0.34, 0.57], [0.19, -0.81, -0.16], [0.51, -0.15, -1.16]]}], "infrared_active_frequencies_cm-1": [89, 112, 141, 152, 187, 208, 224, 273, 310, 320, 350, 389, 418, 443, 507, 528, 552, 561, 594, 610, 637, 726, 855, 889, 898, 955, 1012, 1026, 1136, 1147, 1162, 1341, 1378], "permittivity_that_each_adds": [0.17, 0.09, 0.28, 0.01, 0.1, 0.0, 0.18, 0.03, 0.01, 0.02, 0.01, 0.0, 0.03, 0.0, 0.03, 0.28, 0.06, 0.05, 0.01, 0.07, 0.02, 0.01, 0.02, 0.04, 0.28, 0.03, 0.24, 0.13, 0.02, 0.03, 0.02, 0.05, 0.02], "other_optical_frequencies_cm-1": [74, 94, 104, 123, 146, 172, 210, 240, 264, 322, 331, 377, 412, 450, 477, 523, 532, 556, 600, 614, 632, 701, 848, 885, 918, 969, 985, 1005, 1079, 1137, 1210, 1350, 1380], "highest_polar_longitudinal_frequency_cm-1": 1421}, "ground_state": {"method": "r²SCAN", "program": "dft", "energy_above_hull_meV_per_atom": 0, "magnetic_order": "ferromagnetic", "kind_of_order_is_decided_in_this_method": false}, "notes_on_the_results": {"notes": ["Of the 2.36 that the ions add to the mean permittivity, 0.28 comes from the vibration at 898 cm⁻¹ (kinetic energy 69% O and 27% B), 0.28 from that at 528 cm⁻¹ (67% O and 23% S) and 0.28 from that at 141 cm⁻¹ (54% Cu and 38% O). The lowest vibration that adds 0.1 or more is at 89 cm⁻¹ (60% O and 30% Cu), and adds 0.17. The polar vibrations' mean frequency, weighted by what each adds and taken over inverse squares, is 211 cm⁻¹.", "The lowest optical vibration's kinetic energy is 85% O and 13% S, and the highest one's 57% O and 42% S.", "The structure's symmetry forbids piezoelectricity.", "For comparison, the crystal was relaxed again and calculated wholly in PBEsol, with a U of 7 eV on Cu. Its volume there is 2.4% larger. That gives a mean electronic permittivity of 2.66 and a static one of 5.19, with the lowest vibration at 66 cm⁻¹. That relaxation, and any run in PBEsol with phonons or Berry phases, count in this record's times, but not in its values.", "The remaining notes are on the crystal's structure and ground state.", "The magnetic order is undecided, since the lowest states are too close to rank with confidence.", "Without a U, the gap in r²SCAN of a compound with moments on an open d shell can be several times too narrow."]}, "run_times": {"this_property": ["r²SCAN finite-difference Γ-point phonons with their ground state (23 atoms, 60 k-points, spin-polarised): 35 min on 16 vCPUs (AMD EPYC).", "r²SCAN single point with Berry-phase polarisation, 70 runs (23 atoms, 96 k-points, spin-polarised): 82 s to 2.0 min each on 16 vCPUs (AMD EPYC), summing to 2.0 h.", "HSE06 single point (23 atoms, 16 k-points, spin-polarised): 39 s on 16 vCPUs (AMD EPYC).", "HSE06 DFPT permittivity and Born charges with their ground state (23 atoms, 16 k-points, spin-polarised): 10 min on 32 vCPUs (AMD EPYC).", "PBEsol+U single point, 3 runs (23 atoms, spin-polarised): from 8 s (45 k-points) to 23 s (144 k-points) on 16 vCPUs (AMD EPYC), summing to 41 s.", "PBEsol+U single point, 2 runs (23 atoms, 24 k-points, spin-polarised, light settings): 10 to 12 s each on 4 vCPUs (AMD EPYC).", "PBEsol+U search for the lowest filling of the orbitals, 2 runs (23 atoms, 12 k-points, spin-polarised, light settings): 6 to 14 s each on 4 vCPUs (AMD EPYC).", "PBEsol+U relaxation (23 atoms, 45 k-points, spin-polarised, 10 steps): 30 s on 16 vCPUs (AMD EPYC).", "PBEsol+U single point with band energies, 2 runs (23 atoms, 144 k-points, spin-polarised): 36 s (bands at 53 k-points) and 46 s (bands at 151 k-points) on 16 vCPUs (AMD EPYC).", "PBEsol+U DFPT Γ-point phonons, permittivity and Born charges with their ground state (23 atoms, 60 k-points, 96-point k-mesh for the field's response in a reduced basis, spin-polarised): 37 min on 16 vCPUs (AMD EPYC).", "Together these used 56 vCPU-hours."]}}